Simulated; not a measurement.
{"formula": "Na3CoO2", "space_group": "P4_2/mnm", "property": "magnetic ground state among collinear orders", "method": {"name": "r²SCAN", "program": "dft", "known_error": "On insulators without a U in our tests, it told rightly whether a magnet has a net moment or is an antiferromagnet in 124 of 135, missed measured ordered moments by 0.4 μB on average, and gave an order to 9 of 22 that really have none. Its competing phases and elements may have used one too. Put on one zero, their energies agreed within 0.13 meV per atom in nine of ten, but about one magnetic run in fifty ended in another state."}, "notes": ["The moments are spins alone, and a site's is that within a sphere whose radius is about 0.4 of its atom's shortest bond.", "r²SCAN puts the magnetic metals Cr, Fe and Co too low in energy beside many of their compounds, so this crystal's energy above the hull may be too high."], "caution": "Some of these results are doubtful; see the notes after them.", "structure": {"cell": {"a": 9.319, "c": 4.62}, "sites": [["Na", "4f", 0.1409, 0.1409, 0], ["Na", "8i", 0.1577, 0.4729, 0], ["Co", "4g", 0.1781, 0.8219, 0], ["O", "8i", 0.0404, 0.6939, 0]], "relaxed_in": "r²SCAN", "starting_structure": "a calculated one from the Materials Project"}, "values": {"magnetic_order": "antiferromagnetic", "kind_of_order_is_decided_in_this_method": true, "net_moment_μB_per_formula_unit": 0.0, "site_moments_μB": {"Co": [1.68, -1.68], "O": [0.13, -0.13]}, "list_of_orders": [{"order": "the ground state's order (spins opposed in all of the Co–Co pairs at 4.63 Å, all at 4.71 Å and none at 6.82 Å)", "energy_meV_per_magnetic_atom": -37}, {"order": "spins opposed in all of the Co–Co pairs at 4.63 Å, all at 4.71 Å and all at 6.82 Å", "energy_meV_per_magnetic_atom": -37}, {"order": "spins opposed in all of the Co–Co pairs at 4.63 Å, all at 4.71 Å and half at 6.82 Å", "energy_meV_per_magnetic_atom": -37}, {"order": "spins opposed in all of the Co–Co pairs at 4.63 Å, none at 4.71 Å and half at 6.82 Å", "energy_meV_per_magnetic_atom": -36}, {"order": "parallel spins", "energy_meV_per_magnetic_atom": 0}]}, "ground_state": {"method": "r²SCAN", "program": "dft", "energy_above_hull_meV_per_atom": 2}, "notes_on_the_results": {"notes": ["By their coarse meshes of k-points, the list's energies can be several meV off.", "Learned potentials relaxed some other structures of this formula and put them higher, and DFT didn't calculate them, so one may still be lower.", "Spins are opposed in all of the Co–Co pairs at 4.62 Å and in all at 4.69 Å.", "This is the lowest state found from 13 collinear starts. The list's distances and energies, per Co, are from rougher runs with fewer k-points, on the structure relaxed from parallel spins. With the two compared states relaxed and with the full k-points, this state lies 41 meV per Co below parallel spins. The list leaves out further states, from −34 up.", "Without a U, the gap in r²SCAN of a compound with moments on an open d shell can be several times too narrow."]}}